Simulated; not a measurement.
{"formula": "Cu8Si", "space_group": "I4/mmm", "property": "optical response and colour of a metal", "method": {"name": "r²SCAN", "program": "dft", "known_error": "In our tests on 21 metals, its reflectance near 633 nm missed the measured one by 4 percentage points in the median, but by 19 to 28 in copper, TiN and AuAl₂, and in an earlier test by 38 in VN."}, "notes": ["The spectrum is that of independent particles, without local fields or spin–orbit coupling. The free electrons' damping isn't calculated, but taken as 0.1 eV. The transitions between bands are smeared by 0.1 eV, and their lifetimes, which would smooth peaks and dips, are left out.", "A reflectance is a flat surface's at normal incidence, and the colour is that of its mirror reflection in daylight. They and ε are means over polarisations. The film is free-standing and has that mean ε, and the sunlight is AM1.5G. The sphere is far smaller than the wavelength, and a value for a range is a mean over photon energy.", "r²SCAN puts the filled d bands of Cu too high, so any transitions from them begin too low, in a true metal by some tenths of an eV.", "The lowest plasmon is taken as the first energy at which ε₁ rises through zero with an ε₂ under 2, or under 5 if that zero is sharp. The strongest peak of energy loss can lie far higher. Over 8 eV ε₁ often grazes zero, so the plasmon can be many eV wide, and another zero could have counted. Its energy hasn't been tested against measurement."], "structure": {"cell": {"a": 7.544, "c": 3.642}, "sites": [["Cu", "8h", 0.335, 0.335, 0], ["Cu", "8i", 0.3321, 0, 0], ["Si", "2a", 0, 0, 0]], "relaxed_in": "r²SCAN", "starting_structure": "a calculated one from the Alexandria database"}, "values": {"unscreened_plasma_energy_of_free_electrons_eV": 7.48, "least_unscreened_plasma_energy_over_polarisations_eV": 7.27, "polarisation_of_plasmon_and_onset": "none, as they are those of the mean ε", "lowest_plasmon_eV": 12.51, "interband_onset_eV": null, "reflectance_percent": {"450 nm": 52, "550 nm": 67, "633 nm": 82, "650 nm": 84}, "permittivity_at_633_nm": {"ε1": -14, "ε2": 6.3}, "interband_ε2": {"0.5 eV": 91, "0.75 eV": 65, "1 eV": 25, "1.25 eV": 15, "1.5 eV": 9.9, "2 eV": 5.7, "3 eV": 7.9, "5 eV": 6.1}, "plasmonic_quality_−ε1/ε2_at_633_nm": 2.2, "colour_CIELAB": {"L*": 86, "a*": 5, "b*": 14, "C*": 15}, "sunlight_absorbed_by_an_opaque_piece_percent": 21, "daylight_through_a_10_nm_film_percent": 43, "width_of_hyperbolic_range_eV": 0.0, "absorption_of_a_small_sphere_in_water_um2_per_um3": {"400 to 700 nm": 26, "700 to 1350 nm": 1.5}, "mean_interband_ε2_from_800_to_2500_nm": 37}, "ground_state": {"method": "r²SCAN", "program": "dft", "energy_above_hull_meV_per_atom": 16, "magnetic_order": "none"}, "notes_on_the_results": {"notes": ["The DFT code found the electrons' ground state again for the spectrum, with its own PAW datasets, at the structure that an earlier build had relaxed. The spectrum's ε₁ includes, at each photon energy, the part from the empty bands above those that are summed, and from the atoms' cores where their datasets allow that.", "The free electrons' plasma energy is 7.48 eV (7.3 across c and 7.9 along c). With the transitions between bands, the lowest plasmon lies at 12.51 eV, where the mean ε₁ rises through zero and ε₂, with the free electrons' part, is 1.8.", "Up to 8 eV, the mean ε₂ of the transitions between bands has a local peak of 8.1 at 3.3 eV. It is already over 1 at 0.3 eV, the lowest energy that is looked at, so no onset is given. A clear window, in which it stays under 1 just above the plasmon, is looked for only where the plasmon lies under 5 eV.", "The absorption of a small sphere of it in water has no strong, clear peak between 0.5 and 5 eV, but rises to 69 μm² per μm³ by 5 eV. The sphere's plasmon needs ε₁ near −3.5 and a small ε₂."]}, "run_times": {"this_property": ["r²SCAN single point with independent-particle optics (9 atoms, 648 k-points, 37 empty bands, k·p interpolation between the k-points): 1.7 min on 16 vCPUs (Intel Xeon)."]}}